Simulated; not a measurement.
{"formula": "TbCd", "space_group": "Pm-3m", "property": "magnetic ground state among collinear orders", "method": {"name": "r²SCAN", "program": "our DFT code", "known_error": "On metals with no moment on V to Ni or in an f shell in our tests, it told rightly whether a magnet has a net moment or is an antiferromagnet in 4 of 7, gave moments to 7 of 18 that have no magnetic order, and made weak magnets' moments several times too large. Its competing phases and elements may have used one too. Put on one zero, their energies agreed within 0.13 meV per atom in nine of ten, but about one magnetic run in fifty ended in another state."}, "notes": ["The moments are spins alone, and a site's is that within a sphere whose radius is about 0.4 of its atom's shortest bond.", "The polarisation is averaged over about 0.1 eV.", "Tb is calculated as trivalent, with its 4f electrons held in the core, so their moment and levels are left out. Its PAW file is pslibrary's, regenerated with an added f projector that was set by agreement with VASP.", "This is the lowest state found from five collinear starts."], "caution": "Some of these results are doubtful; see the notes after them.", "values": {"magnetic_order_without_4f_moments": "ferromagnetic", "kind_of_order_is_decided_in_this_method": false, "net_moment_without_4f_moments_μB_per_formula_unit": 0.11, "magnetisation_without_4f_moments_T": 0.023, "site_moments_without_4f_moments_μB": {"Tb": 0.05}, "spin_polarisation_at_fermi_level_percent_without_4f_moments": 18}, "structure": {"cell": {"a": 3.738}, "sites": [["Tb", "1a", 0, 0, 0], ["Cd", "1b", 0.5, 0.5, 0.5]], "relaxed_in": "r²SCAN", "starting_structure": "a measured one from the Crystallography Open Database"}, "ground_state": {"method": "r²SCAN", "program": "our DFT code", "energy_above_hull_meV_per_atom": 0}, "notes_on_the_results": {"notes": ["Its moments are too faint for the states to be ranked, so the kind of order isn't decided.", "Its only moments lie outside the 4f shells of Tb. The real crystal's order would be set by the 4f moments, which are left out.", "DFT often gives a metal weak moments, outside its 4f shells, that the real one lacks, so this one's may not be real."]}}